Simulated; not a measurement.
{"formula": "HgZnO2", "space_group": "Pna2_1", "property": "Bader charges", "method": {"name": "r²SCAN, with Bader's analysis of the density", "program": "our DFT code", "known_error": "In our tests on over 100 crystals, our DFT code's and VASP's mean charges of an element differed by 0.01 e in the median, and by about 0.3 e at most, in perchlorates, where our DFT code's match a calculation with all the electrons."}, "notes": ["A Bader charge is not an oxidation state: in a salt it's usually smaller, and in an alloy it also counts how the atoms share the space.", "Our own script averages the atoms' charges, and gives any maximum of the density on a bond between two like atoms of a non-metal or metalloid to those atoms.", "The values leave out spin–orbit coupling.", "The remaining notes are on the crystal's structure and ground state.", "The gap of an oxide of Zn, Cd, In or tetravalent Sn in r²SCAN is often half the real one."], "structure": {"cell": {"a": 5.947, "b": 7.031, "c": 6.069}, "sites": [["Hg", "4a", 0.0263, 0.1271, 0], ["Zn", "4a", 0.065, 0.3777, 0.4041], ["O", "4a", 0.017, 0.4057, 0.0816], ["O", "4a", 0.1072, 0.8523, 0.9519]], "relaxed_in": "r²SCAN", "starting_structure": "a calculated one from the Alexandria database"}, "values": {"mean_charges_e": {"Hg": 0.93, "Zn": 1.33, "O": -1.13}, "mean_basin_volumes_Å3": {"Hg": 23.3, "Zn": 11.1, "O": 14.5}}, "ground_state": {"method": "r²SCAN", "program": "our DFT code", "energy_above_hull_meV_per_atom": 87, "magnetic_order": "none"}, "notes_on_the_results": {"notes": ["The remaining notes are on the crystal's structure and ground state.", "Another structure of this formula, one built by analogy with a form of HgCdO₂, in space group R-3m, lies 29 meV per atom below the crystal."]}, "run_times": {"this_property": ["Our DFT code, r²SCAN single point with Bader charges (16 atoms, 150 k-points): 44 s on 4 vCPUs (AMD EPYC)."]}}